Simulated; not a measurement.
{"step": "Al(CH3)BrCl* → AlBrCl* + CH3*", "face": "D0₂₃-ZrAl₃(110)", "about": "Part of a network of reactions for the thermal atomic layer deposition of ZrAl3 on itself. The slab was cut from the crystal at rev-vdW-DF2's lattice (a = 4.007, c = 17.296 Å), and is 8.6 Å thick, with its lowest 57% of atoms held and Al outermost. In rev-vdW-DF2 it had the lowest surface energy of 26 endings of 5 low-index faces that aren't polar, each in its smallest cell, at chemical potentials midway between those of the film's equilibria with its two neighbouring solids. In rev-vdW-DF2's tests of this slab with Cl, CO and an adatom, a finer k-mesh than the energies' moved an energy of adsorption by up to 0.03 eV (1.9%), a wider cell (where the site was the same) by 0.01 eV (0.7%), and more held layers by 0.05 eV (3.6%), where the percentages are of those energies' mean size. The film is taken to be this form of the crystal, though it may grow in another, or be amorphous.", "method": "Plane-wave PAW DFT in our DFT code. rev-vdW-DF2 made the structures and vibrations, from starts that learned potentials proposed, and r²SCAN+rVV10, optB88-vdW and RPBE are single points on those structures. optB88-vdW is close kin to rev-vdW-DF2, so their agreement shows little, and RPBE has no dispersion, so it binds large fragments too weakly. A star marks what is adsorbed. Each fragment is alone in its cell on a clean face, where a film that grows is crowded and rough. Energies are electronic, with no zero-point energy unless they say so. The slab is Al66Zr18, with its lowest 48 atoms held, in a cell of 1.47 nm² by 25 Å, with a dipole correction. Its k-mesh is 2×2 shifted for structures and 3×3 shifted for energies, which are extrapolated from a Gaussian smearing of 0.2 eV. Each energy had a search for lower electronic states. rev-vdW-DF2's also tested for a magnet, and the other methods have spin only where it found one. Wavenumbers are with the slab held still, so by the reduced mass the stretch of a bond to one of its atoms is too low, by up to about half where that atom is much the lighter. Reactants and products are each at their lowest found, and apart, from runs that aren't among those timed here. Free molecules and solids were relaxed in rev-vdW-DF2 too, in cells and meshes of their own, and each method has one cutoff for them and the slab. Atoms count as bonded within 1.22 times the sum of their covalent radii plus 0.1 Å, and hollows of different stacking aren't told apart.", "search": "The learned potential PET-MAD began 18 scans and 40 guesses with the bonds half made, and refined the lowest, which it also tried at 24 other places. Another learned potential climbed from 32 copies of the lowest tops. DFT tried 4 of the lowest paths, and a lower one may exist. Moves between sites and conformers are taken to be faster than the step. One calculator jumped between all these structures, which is the likely cause of any warning on its trajectory's energy.", "known_errors": ["Against 15 barriers of small molecules on Ru, Rh, Ir and NiAl, derived from measurements (three are those of functionals that match molecular beams, one of them RPBE), the mean absolute error was 0.41 eV (46% of the mean size) in rev-vdW-DF2, 0.50 (55%) in r²SCAN+rVV10, 0.35 (39%) in optB88-vdW and 0.16 (18%) in RPBE. On average rev-vdW-DF2 put the 7 from the gas 0.56 eV (77%) too low, the 5 splittings on the surface 0.29 eV (31%) too low and the 3 recombinations 0.28 eV (22%) too high. In rev-vdW-DF2, 29 differences between them of over 0.2 eV (0.87 on average) were 58% off, and 86% had the right sign. So rev-vdW-DF2 missed our pass mark (0.2 eV and 25%, with differences under 50% off and 85% right in sign). RPBE met it. Trends between faces are barely tested. No measured case had a halogen, a precursor or a large ligand, or was on Mo or a silicide.", "In all 26 whole reactions that were checked against tabulated enthalpies (of metal halides, carbonyls and RuO₄), all four methods put the way from the gaseous precursor to the film too far uphill, by a mean 1.6 to 1.9 eV a molecule (47% to 57% of the mean size). Their spread doesn't show this error, and how it's shared among the steps is unknown.", "A random 162 steps were searched again on PET-MAD alone, about three times as hard and from another seed. In rev-vdW-DF2 its top was over 0.1 eV lower (about 14% of a typical barrier) in 24, and that much higher in 11. Only 10 of the lower ones were converged saddles that lead to the products, and those were at most 0.5 eV lower.", "As a test of the program alone, VASP made r²SCAN+rVV10 single points on the same structures for 1099 steps of smaller fragments without spin. Its barriers differed from our DFT code's by a mean 0.004 eV (0.6% of their mean size), and by at most 0.03."], "outcome": "The top is a saddle that was converged on DFT's forces, with a negative curvature along its mode. DFT relaxations from its two sides gave the structures before and after it. Those could stop at 0.05 eV/Å, so either may be a shelf and no true minimum.", "top_above_the_reactants_eV": {"rev-vdW-DF2": 0.32, "r²SCAN+rVV10": 0.32, "optB88-vdW": 0.35, "RPBE": 0.37, "range": "0.05 eV, 15% of their mean size (0.03 eV without RPBE)"}, "top_above_the_free_molecule_eV": {"rev-vdW-DF2": -1.67, "r²SCAN+rVV10": -1.78, "optB88-vdW": -1.62, "RPBE": -0.78, "range": "1.00 eV, 68% of their mean size (0.16 eV without RPBE)", "signs": "agree"}, "reaction_energy_eV": {"rev-vdW-DF2": 0.3, "r²SCAN+rVV10": 0.37, "optB88-vdW": 0.32, "RPBE": 0.21, "range": "0.16 eV, 53% of their mean size (0.07 eV without RPBE)", "signs": "agree"}, "rates": {"about": "By transition-state theory, at kT/h over the highest in free energy of the top and the two sides, with no tunnelling, diffusion or count of equivalent paths. Where two fragments meet, a constant is per site, and is to be multiplied by both coverages. The adsorbate's atoms vibrate harmonically on a rigid slab, with imaginary modes and those under 50 cm⁻¹ raised to that, which understates the entropy of what is loosely bound.", "°C": [200, 300, 400], "forward": {"rev-vdW-DF2_zero_point_change_to_the_top_eV": -0.01, "rev-vdW-DF2_prefactor_over_the_top_at_300_°C_per_s": "1.4e+12", "log10_rate_constant_per_s": {"rev-vdW-DF2": [8.8, 9.4, 9.8], "r²SCAN+rVV10": [8.9, 9.4, 9.9], "optB88-vdW": [8.5, 9.2, 9.6], "RPBE": [8.4, 9.0, 9.5], "range": [0.5, 0.4, 0.4], "range_without_RPBE": [0.4, 0.2, 0.3]}}, "backward": {"rev-vdW-DF2_zero_point_change_to_the_top_eV": 0.0, "rev-vdW-DF2_prefactor_over_the_top_at_300_°C_per_s": "5.2e+11", "log10_rate_constant_per_s": {"rev-vdW-DF2": [11.6, 11.6, 11.6], "r²SCAN+rVV10": [12.3, 12.2, 12.1], "optB88-vdW": [11.4, 11.4, 11.5], "RPBE": [10.1, 10.3, 10.5], "range": [2.2, 1.9, 1.6], "range_without_RPBE": [0.9, 0.8, 0.6]}}, "from_the_gas": {"about": "Of an ideal gas that is trapped at every collision, and then either leaves or takes this step, on 15 sites a nm².", "collisions_per_site_and_s_at_10_Pa": [6400.0, 5800.0, 5400.0], "log10_chance_per_collision": {"rev-vdW-DF2": [0.0, 0.0, 0.0], "r²SCAN+rVV10": [0.0, 0.0, 0.0], "optB88-vdW": [0.0, 0.0, 0.0], "RPBE": [0.0, 0.0, -0.2], "range": [0.0, 0.0, 0.2], "range_without_RPBE": [0.0, 0.0, 0.0]}}}, "in_rev-vdW-DF2": {"apart": {"Al(CH3)BrCl*": "Al to 4 Al and 1 Zr; Br to 1 Al; Cl to 1 Al", "AlBrCl*": "Al to 4 Al and 1 Zr; Br to 1 Al; Cl to 1 Al", "CH3*": "C to 1 Al"}, "along_the_path": {"before": {"eV_against_the_top_on_the_structures_mesh": -0.03, "parting_Al1–C3_Å": 2.17, "bonded": "Al to 3 Al and 1 Zr; Br to 1 Al; C to 1 Al; Cl to 1 Al"}, "top": {"eV_against_the_top_on_the_structures_mesh": 0.0, "parting_Al1–C3_Å": 2.58, "bonded": "Al to 4 Al and 1 Zr; Br to 1 Al; C to 1 Al; Cl to 1 Al"}, "after": {"eV_against_the_top_on_the_structures_mesh": -0.09, "parting_Al1–C3_Å": 3.32, "bonded": "Al to 4 Al and 1 Zr; C to 1 Al; Cl to 1 Al"}}, "at_the_top": {"bonds_to_the_slab_Å": {"Al1–Al(s)": [2.68, 2.91, 2.98, 3.17], "Al1–Zr(s)": [2.75], "Br2–Al(s)": [2.9], "C3–Al(s)": [2.08], "Cl7–Al(s)": [2.63]}, "own_bonds_Å": {"Al1–Br2": 2.41, "C3–H4": 1.11, "C3–H5": 1.1, "C3–H6": 1.1, "Al1–Cl7": 2.24}, "bader_charge_e": -1.35, "bader_charges_e": {"Al1": 1.04, "Br2": -0.78, "C3": -0.79, "H4": 0.02, "H5": 0.01, "H6": 0.0, "Cl7": -0.85}, "work_function_eV": {"clean": 4.21, "with_it": 4.39}, "d_band_centre_of_the_bonded_atoms_when_clean_eV": 1.24, "largest_move_of_a_slab_atom_Å": 0.19, "wavenumbers_cm-1": "109i 24 54 67 87 105 136 155 173 209 320 396 408 557 643 1186 1381 1401 2905 2957 3001", "structure_Å": "Al1 0.00 0.00 1.25; Br2 1.86 0.67 2.64; C3 0.13 -2.40 2.19; H4 0.71 -3.30 2.46; H5 0.44 -1.67 2.96; H6 -0.93 -2.63 2.35; Cl7 -1.92 0.38 2.34; Zr(s) 0.12 0.11 -1.49; Al(s) 2.62 -0.32 0.02; Al(s) 0.64 -2.37 0.18; Al(s) -2.51 0.64 -0.21; Al(s) -0.45 2.71 -0.34"}}, "notes": ["No barrier was sought between the gas and its adsorbed state.", "In r²SCAN+rVV10 the top lies below the reactants or the products, so the barrier is only the rise to the higher of those."], "run_times": ["a search for a fragment's poses with the learned potential PET-MAD (91 atoms): 577 s on 16 vCPUs (AMD EPYC).", "a search for a step's saddles with the learned potential PET-MAD (91 atoms): 801 s on 16 vCPUs (AMD EPYC).", "rev-vdW-DF2 search for a saddle and its ends in our DFT code, with the learned potential PET-MAD choosing the steps, 2 runs (91 atoms): 268 to 412 s each on 16 vCPUs (AMD EPYC).", "rev-vdW-DF2 relaxation of a slab in our DFT code (84 atoms): 34 s on 16 vCPUs (Intel Xeon).", "rev-vdW-DF2 single point on a slab in our DFT code, with a search for lower electronic states, 3 runs (84 to 91 atoms): 63 to 272 s each on 16 vCPUs (AMD EPYC, Intel Xeon).", "r²SCAN+rVV10 single point on a slab in our DFT code, with a search for lower electronic states, 2 runs (84 to 91 atoms): 99 to 139 s each on 16 vCPUs (AMD EPYC).", "optB88-vdW single point on a slab in our DFT code, with a search for lower electronic states, 2 runs (84 to 91 atoms): 56 to 60 s each on 16 vCPUs (AMD EPYC, Intel Xeon).", "RPBE single point on a slab in our DFT code, with a search for lower electronic states, 2 runs (84 to 91 atoms): 31 to 39 s each on 16 vCPUs (AMD EPYC, Intel Xeon).", "searches for saddles and their ends with a learned potential, and not DFT (91 atoms): 33 s on one shared H100.", "rev-vdW-DF2 force constants of an adsorbate by finite differences in our DFT code, 2 runs (91 atoms): 167 to 623 s each on 16 vCPUs (AMD EPYC, Intel Xeon)."]}